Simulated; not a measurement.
{"formula": "Zn3(PO4)2", "space_group": "C2/c", "property": "orbital make-up of the electronic states", "method": {"name": "r²SCAN, with Löwdin's projections of the states", "program": "our DFT code", "known_error": "In our tests on 61 crystals, our DFT code and VASP agreed within 0.05 eV on a centre and 1 point on a share nine times in ten, but another choice of orbitals often changes a share by 10 to 60% of itself, and typically moves a centre by 0.1 eV, or by 0.3 for an early metal's d and 0.7 for a metal's p."}, "notes": ["Our DFT code projects the states on free atoms' orbitals, made orthogonal by Löwdin's method, and our own script averages over energy, so counts and shares are approximate.", "A shell's centre is the mean energy of the middle 80% of its filled states, over all its element's atoms, and its marks are the means around their 10% and 90% points. Its count includes its share of the bonds, so a formally empty shell has one too.", "What a shell has below the lowest energy that is counted, as in the 2s bands of N, O and F, is left out, so its count can be short.", "In our tests against measurement (in arXiv:1505.05245 and arXiv:2007.11150), r²SCAN put the d states of Zn and Cd 1.6 to 3.2 eV too high.", "Energies are from the valence-band top, and states are counted down to −12 eV, or −17 for Zn 3d. A shell may have gaps between its marks, so its centre is a mean and needn't be a level. Weight in a distant band can pull a mark far out, and the centre too.", "The shares of the highest filled and the lowest empty state are means over any states that are degenerate with them. Those within 0.3 eV can differ, since a flatter band nearby can outweigh that state.", "The remaining notes are on the crystal's structure and ground state.", "The gap in r²SCAN is typically 20 to 30% too narrow, by our tests."], "caution": "Some of these results are doubtful; see the notes after them.", "structure": {"cell": {"a": 8.195, "b": 5.648, "c": 14.967, "beta": 105.08}, "sites": [["Zn", "4e", 0, 0.248, 0.25], ["Zn", "8f", 0.2322, 0.4456, 0.9323], ["P", "8f", 0.1597, 0.4296, 0.6285], ["O", "8f", 0.0073, 0.4707, 0.3541], ["O", "8f", 0.1193, 0.1943, 0.5777], ["O", "8f", 0.2089, 0.0814, 0.2789], ["O", "8f", 0.217, 0.3929, 0.0628]], "relaxed_in": "r²SCAN", "starting_structure": "a measured one from the Crystallography Open Database"}, "values": {"filled_shells": {"Zn 3d": {"electrons_per_atom": 9.9, "centre_eV": -4.03, "lower_mark_eV": -5.6, "upper_mark_eV": -2.0}, "P 3p": {"electrons_per_atom": 1.0, "centre_eV": -5.16, "lower_mark_eV": -6.7, "upper_mark_eV": -2.3}, "O 2p": {"electrons_per_atom": 5.2, "centre_eV": -3.03, "lower_mark_eV": -6.8, "upper_mark_eV": -0.5}}, "shares_within_0.3_eV_of_the_valence_band_top_percent": {"O 2p": 87, "Zn 3d": 11, "the rest": 1}, "shares_within_0.3_eV_of_the_conduction_band_bottom_percent": {"O 2p": 4, "the rest": 95}, "shares_of_the_highest_filled_state_percent": {"O 2p": 89, "Zn 3d": 10, "the rest": 1}, "shares_of_the_lowest_empty_state_percent": {"O 2p": 2, "the rest": 97}}, "ground_state": {"method": "r²SCAN", "program": "our DFT code", "energy_above_hull_meV_per_atom": 0, "magnetic_order": "none"}, "notes_on_the_results": {"notes": ["The rest of the states lies in shells that aren't named, such as most elements' outer s, or in no orbital, as between the atoms. At the conduction-band bottom it is so large that the named shells are a poor description. Most metals' empty p shells aren't projected on, so their neighbours' counts and shares take in part of that weight."]}, "run_times": {"this_property": ["Our DFT code, r²SCAN single point with density of states (26 atoms, 6×6×6 k-mesh, 12×12×12 k-mesh for the density of states): 94 s on 16 vCPUs (AMD EPYC)."]}}